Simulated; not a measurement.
{"formula": "MnPO4", "space_group": "Pnma", "property": "refractive index and optical absorption", "method": {"name": "r²SCAN+U by independent particles, moved to HSE06's gap, without excitons, local fields, phonons or spin–orbit coupling", "program": "dft", "known_error": "We have no test on magnets, and in our tests on 54 other crystals with direct gaps over 1.2 eV, it missed the refractive index measured below the gap by 3% on average."}, "notes": ["In a magnet one shift for all transitions is crude, and those within an ion's own shell, which colour many such crystals, are missing.", "The onsets share the error of HSE06's gap. In our tests on 44 magnetic insulators of 3d metals, HSE06 missed the measured gap, mostly an edge of absorption, by 0.7 eV on average, and was usually too wide.", "Coordinates of k are in the reciprocal axes of the conventional cell.", "The remaining notes are on the crystal's structure and ground state.", "In our tests on oxides, the gap in r²SCAN with a U missed measured ones by 0.5 eV on average, and was about as often too wide as too narrow.", "r²SCAN+U can choose the wrong magnetic order, or give one to a crystal that really has none."], "values": {"refractive_index_at_long_wavelengths": 1.87, "electronic_permittivity": 3.51, "refractive_index_at_589_nm": 1.94, "refractive_index_at_589_nm_by_polarisation": {"along a": 1.99, "along b": 1.99, "along c": 1.85}, "birefringence_at_long_wavelengths": 0.12, "birefringence_at_589_nm": 0.146, "abbe_number": 13, "onset_of_direct_absorption_at_1_per_μm_eV": 2.98, "onset_above_band_gap_eV": 0.01, "onset_of_direct_absorption_at_10_per_μm_eV": 3.21, "direct_absorption_at_589_nm_per_μm": 0, "efficiency_of_an_ideal_solar_cell_0.5_μm_thick_by_direct_absorption_percent": 4.7}, "measured": ["Measured: refractive index 1.92 (purpurite, single crystal, at 589 nm, greatest principal value).", "Measured: refractive index 1.85 (purpurite, single crystal, at 589 nm, least principal value).", "Measured: size of the birefringence 0.07 (purpurite, at 589 nm)."], "structure": {"cell": {"a": 9.681, "b": 5.941, "c": 4.812}, "sites": [["Mn", "4c", 0.2134, 0.25, 0.0838], ["P", "4c", 0.4023, 0.25, 0.6012], ["O", "4c", 0.0583, 0.25, 0.8505], ["O", "4c", 0.3773, 0.25, 0.2872], ["O", "8d", 0.1673, 0.5476, 0.2477]], "relaxed_in": "r²SCAN+U (U = 1.7 eV on Mn)", "starting_structure": "a calculated one from the Open Quantum Materials Database"}, "ground_state": {"method": "r²SCAN+U", "program": "dft", "energy_above_hull_meV_per_atom": 16, "magnetic_order": "antiferromagnetic"}, "notes_on_the_results": {"notes": ["Every transition is moved up by 1.47 eV, which makes the least direct gap 2.98 eV, as in HSE06. That is also its band gap, to within 0.02 eV.", "The transition across r²SCAN+U's least direct gap, at the zone-boundary point k = (0, 0, 0.5), is weak: its Kane energy 2|p|²/m is 0.23 eV, as a mean over polarisations (0.00 along a, 0.70 along b and 0.00 along c). No transition at that point up to 3.0 eV higher has a mean Kane energy of 1 eV.", "Some polarisation reaches 1 per μm at 2.98 eV, and at 3.93 eV all of them do, a spread of 0.95 eV. By axis, it is first reached at 3.83 eV along a, 2.98 eV along b and 3.93 eV along c.", "Up to 10 eV, the mean ε₂, smoothed, has 5 peaks, of which the lowest in energy and the most prominent are 1.2 at 3.3 eV, 2.5 at 4.3 eV, 2.4 at 7.7 eV and 1.5 at 9.3 eV.", "Sunlight (AM1.5G) offers 2.0 mA/cm² above the band gap of 2.97 eV, of which a film 500 nm thick on a mirror, with no reflection at its front, absorbs 1.9. With only the radiative loss of a perfect absorber with that gap, a film's efficiency would be 4.7%.", "The remaining notes are on the crystal's structure and ground state.", "The crystal lies 16 meV per atom above another structure of this formula, one built by analogy with a form of MnAsO₄, in space group P2_1/c."]}, "run_times": {"this_property": ["HSE06 single point (24 atoms, 32 k-points, spin-polarised): 3.6 min on 16 vCPUs (Intel Xeon).", "r²SCAN+U single point with independent-particle optics, 2 runs (24 atoms, 144 k-points, spin-polarised): 36 s (1 k-point for the optics, 53 empty bands) and 6.4 min (84 empty bands) on 16 vCPUs (AMD EPYC).", "Together these used 2.8 vCPU-hours."]}}